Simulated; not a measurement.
{"material": "amorphous Si₅₀B₃₁Ti₁₉ oxide", "nominal_atomic_percent": {"B": 10.9, "O": 64.85, "Si": 17.57, "Ti": 6.68}, "how_its_cells_were_made": "The learned potential PET-MAD-S 1.6 cooled 6 melts of about 99 atoms (starting temperature 4300 to 4500 K) at 120 K/ps, with its pressure corrected to DFT's, to 45% of their starting temperature, and then to 300 K in a few ps. VASP, in r²SCAN+rVV10 without spin, then relaxed each glass's atoms and volume at 0 K. Springs kept the hot anions from pairing. So fast a quench leaves more disorder than a real glass has, and the composition may really crystallise or unmix.", "cell": "Number 3 of 6. One cell's values scatter about the glass's.", "atoms_in_the_cell": {"B": 10, "O": 63, "Si": 17, "Ti": 7}, "structure": {"method": "A learned potential's quench, last relaxed in r²SCAN+rVV10 by our DFT code.", "cubic_cell_side_angstrom": 11.045, "positions_angstrom": {"B": [[3.35, 9.96, 1.6], [6.94, 8.07, 5.59], [4.78, 0.94, 7.36], [5.75, 7.77, 7.65], [10.09, 0.39, 1.0], [5.93, 1.83, 11.01], [8.94, 1.08, 4.74], [3.78, 1.64, 9.67], [2.79, 1.18, 2.49], [10.19, 10.52, 3.41]], "O": [[7.1, 3.28, 3.23], [7.09, 6.98, 0.09], [4.68, 6.94, 7.66], [7.61, 6.97, 5.95], [6.08, 7.66, 2.46], [0.24, 0.39, 0.34], [9.32, 2.32, 4.44], [7.35, 10.23, 1.92], [9.73, 6.03, 7.12], [8.54, 4.39, 1.41], [3.08, 8.93, 7.0], [4.65, 9.88, 1.99], [5.31, 10.58, 4.53], [0.66, 9.98, 6.73], [8.97, 7.25, 9.35], [2.75, 10.84, 5.31], [10.06, 7.69, 5.19], [3.66, 1.48, 3.53], [0.52, 6.76, 3.29], [1.61, 8.48, 4.86], [2.15, 2.15, 1.83], [7.65, 0.84, 5.17], [6.02, 5.13, 1.59], [10.72, 4.23, 3.14], [10.54, 5.08, 9.32], [8.16, 2.26, 9.06], [3.06, 7.94, 9.38], [6.32, 0.51, 10.88], [5.94, 8.5, 6.45], [8.25, 3.4, 6.65], [4.79, 2.22, 10.39], [8.95, 0.53, 0.21], [1.93, 6.72, 0.24], [5.96, 3.35, 7.94], [9.92, 1.25, 7.26], [10.83, 5.43, 0.89], [3.52, 4.49, 6.37], [1.64, 4.2, 10.55], [4.51, 7.01, 0.42], [6.55, 7.97, 8.7], [8.3, 9.83, 6.82], [4.53, 1.57, 6.04], [10.76, 9.3, 3.25], [9.95, 0.27, 2.34], [1.98, 4.96, 2.23], [7.77, 9.4, 10.47], [6.16, 4.18, 5.32], [3.94, 1.34, 8.32], [6.65, 2.7, 0.71], [7.95, 4.9, 8.78], [2.54, 10.92, 2.12], [1.32, 4.11, 7.71], [2.57, 1.47, 10.21], [9.93, 10.55, 8.94], [2.09, 6.51, 7.24], [1.35, 5.0, 5.07], [8.94, 5.25, 4.66], [0.16, 2.48, 9.41], [2.85, 9.11, 0.67], [9.79, 10.99, 4.65], [10.66, 2.82, 0.94], [5.77, 0.06, 7.4], [7.19, 8.94, 4.57]], "Si": [[7.58, 3.46, 8.1], [7.57, 10.69, 0.37], [3.15, 7.71, 10.97], [2.03, 5.03, 6.56], [9.13, 6.46, 5.69], [2.01, 9.57, 5.99], [1.39, 5.33, 0.74], [0.67, 4.01, 9.18], [7.04, 3.87, 1.75], [0.21, 8.06, 4.16], [10.11, 4.16, 1.62], [9.28, 5.82, 8.66], [0.92, 5.19, 3.49], [7.6, 7.9, 9.93], [4.07, 0.53, 4.77], [5.92, 6.68, 1.16], [3.18, 7.55, 7.83]], "Ti": [[8.05, 3.66, 4.81], [5.03, 3.52, 6.38], [6.86, 10.48, 5.99], [10.01, 10.49, 7.16], [6.11, 9.41, 2.95], [1.17, 1.95, 0.28], [9.74, 1.33, 9.07]]}}, "density": {"method": "The volume that VASP's r²SCAN+rVV10 gave after the learned potential's quench.", "known_error": "It was 4% from the measured density (root mean square) in 45 oxide glasses and dense films.", "g_per_cm3": 2.38}, "thermal_conductivity": {"method": "Calculated by the harmonic theory of Allen and Feldman, in r²SCAN+rVV10 without spin, by our plane-wave PAW DFT code. That relaxed the cell's atoms again at its volume, to 0.003 eV/Å, and found its force constants by perturbation theory, at 500 eV and Γ. They were interpolated to 4×4×4 wavevectors, with the long-ranged forces of the Born charges. A mode's diffusivity sums its couplings to the others by the heat flux, and we gave that sum's delta function a Gaussian's standard deviation of 1.6 meV, which is four spacings of the lower half of the modes. The modes have Bose–Einstein statistics, and the structure is frozen at every temperature. Anharmonicity, the long free paths of sound waves, any electrons' heat and a film's interfaces are left out.", "known_error": "It usually reads low, and it failed its check on films. For about 55 bulk oxide glasses at room temperature, it gave a median 0.8 of the measured value, and 0.65 to 1.1 for eight in ten. About a quarter of those were measured as diffusivities, which we multiplied by our own heat capacities. For 19 oxide and nitride films the median was 0.8 too, but that range was 0.5 to 1.6, and it predicted the changes between one laboratory's films no better than assuming none. In–Zn and In–Ga–Zn oxides read 0.45 to 0.75, and no oxide of Hf or Zr could be checked. Other temperatures are nearly unchecked, and the cold values can be much lower still, as Si₃N₄'s was at 100 K.", "at_300_k_w_per_m_k": 0.82, "along_x_y_and_z_at_300_k_w_per_m_k": [0.803, 0.734, 0.923], "by_temperature_w_per_m_k": {"100 K": 0.434, "150 K": 0.584, "200 K": 0.688, "250 K": 0.763, "300 K": 0.82, "400 K": 0.898, "500 K": 0.949, "600 K": 0.982}}, "dielectric_response": {"method": "Perturbation theory in r²SCAN+rVV10 by our DFT code, on a shifted 2×2×2 mesh, with the ions' part from the harmonic modes at Γ. One soft mode can dominate that part in a cell.", "known_error": "These weren't themselves checked against measurements. In 356 oxide cells both constants were a median 2% above those of a method in VASP, whose static constant erred by about 25% against measured oxides. That one was 1.6 to 1.8 times too high for five of nine films with much La or Zr, and only 0.4 to 0.6 of the four highest measured constants, those of Nb₂O₅, SrTa₂O₆, LaLuO₃ and a bismuth borate.", "electronic_dielectric_constant": 2.56, "static_dielectric_constant": 5.41, "mean_born_charges_e": {"B": 2.44, "O": -1.76, "Si": 3.47, "Ti": 3.92}}, "run_times": ["r²SCAN+rVV10 relaxation, perturbation theory with a field and Allen–Feldman sums in our DFT code (97 atoms): 481 s on 16 vCPUs (AMD EPYC)."]}